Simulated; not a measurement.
{"material": "amorphous SiO₂/largely crystalline HfO₂ with an oxide layer of 50% Ag and 50% Dy", "family": "dipole layers between amorphous silica and largely crystalline hafnia", "design": {"dopant": "Ag", "codopant": "Dy", "share": 50}, "added_cations_1e14_per_cm2": {"Ag": 3.63, "Dy": 3.63}, "method": "Learned potentials made this structure. NEP89 quenched the two films, and PET-MAD relaxed them, and then, with every mass set to 25 u, melted the middle of the stack at 5000 K, held it at 3200 K for 4.5 ps, cooled it to 1400 K in 9 ps and then to 100 K, and relaxed it. r²SCAN in our DFT code at 500 eV (PAW, Γ point, dipole correction) then relaxed it for up to 12 steps, towards 0.12 eV/Å. Atoms tagged 0 stayed where the potentials put them, and those tagged 2 moved as one body. The undoped stacks' and crystalline oxides' values were calculated beforehand in our DFT code, with the same PAW files. A threshold shift is the vacuum step of a blank, which is the same stack with a layer of HfO₂, less this stack's. The learned potential is poor for open 4f shells, so it melted Y in place of Dy, and only the DFT relaxation tells the two apart. There Dy is trivalent, with its 4f electrons held in the core, so their levels are left out of the gap.", "check_against_measurements": "This method missed its check: for six elements, differences between mean shifts were 0.32 V off, where 0.25 was allowed and predicting no change gives 0.44. That supports a large change's direction, and not its size. The other quantities are unchecked. No measured shift was compared for Ag. Measured with Dy alone, in other stacks: about −0.25 V from a 1 nm cap, of which an unknown share reached the interface (Van Elshocht et al., Journal of Vacuum Science and Technology B 27, 209, 2009).", "limits": "There is no silicon channel, gate metal or fixed charge, and the layer was put at the interface by hand. The potentials have no explicit long-range electrostatics. PET-MAD's energies favour large dipoles more than r²SCAN's do, so it probably exaggerates differences between layers. The slab's free faces can set its gap. The melt's height is fixed by an assumed volume for each oxide, which the added thickness mostly repeats.", "note": "This is one small glass. Its step scatters from glass to glass by 0.6 to 1.2 V, depending on the layer, so only the mean of many is a prediction. A state's shares are as our DFT code divides it among the atoms, and another division would give other shares.", "caution": "Some of these results are doubtful; see the notes after them.", "zero_of_the_shifts": "The blank only adds HfO₂ to HfO₂, which should shift nothing, yet its vacuum step lies 0.26 ± 0.05 V from that of the stack with no layer, for an unknown cause. So the zero of these shifts is unsure by about that much, and those from the blank were mostly more negative than the measured ones.", "threshold_shift_of_all_cells_V": {"mean": -0.834, "standard_error": 0.084, "cells": 120, "mean_from_the_stack_with_no_layer": -0.566}, "r2SCAN": {"vacuum_step_hafnia_less_silica_eV": -1.266, "slab_gap_eV": 2.315, "highest_filled_state_shares": {"O": 0.38, "Si": 0.02, "Hf": 0.01, "Ag": 0.58, "Dy": 0.01}, "lowest_empty_state_shares": {"O": 0.45, "Si": 0.05, "Hf": 0.04, "Ag": 0.42, "Dy": 0.03}, "threshold_shift_V": -0.734, "largest_force_left_eV_per_angstrom": 0.841, "dopants": {"Ag": {"effective_coordination_number": 3.16, "oxygen_bond_angstrom": 2.268, "share_of_its_oxygens_on_Si": 0.83, "share_of_its_oxygens_on_Hf": 0.17}, "Dy": {"effective_coordination_number": 5.19, "oxygen_bond_angstrom": 2.243, "share_of_its_oxygens_on_Si": 0.5, "share_of_its_oxygens_on_Hf": 0.6}}, "Si_O_Si_bridges": 42, "oxygens_on_one_Si": 12, "O_O_bonds": 0}, "HSE06_on_that_structure": {"vacuum_step_hafnia_less_silica_eV": -1.378, "slab_gap_eV": 3.485}, "structure_from_the_learned_potentials": {"cell_angstrom": [10.5, 10.5, 29.0], "elements": "O O O O Si O O Si O O O Si O O Si O O Si O O O O O O O O O O Si O Si O Si O O Si O Si O O O O Si O Si O O Si O O Si Si Si O O Si O O O O O Si Si O Si Si O Si Si Si O O O O O O O O O O O Hf Hf O Hf Hf O O O O O O O O O O O O O Hf O Hf O Hf O O O Hf O O O O Hf O O O O O Hf O Hf O Hf Hf Hf Hf Hf Hf Hf Hf O O O Hf Hf O O Hf O O O Hf O Hf Ag O O O Ag O Dy O Ag O Ag O Dy Dy O Dy", "tags": "1011110101001111001100110100100110001000100101010101011100000001010010011121111122212121112221212222221212111222111122121121111121221222222211121111111111111111", "positions_angstrom": [[1.266, 1.665, 10.235], [8.316, 8.392, 5.564], [4.73, 6.695, 12.447], [2.094, 9.82, 12.949], [0.505, 2.101, 13.805], [8.512, 4.709, 12.326], [6.318, 6.711, 5.386], [4.727, 6.687, 14.102], [1.421, 1.264, 5.639], [6.333, 0.32, 10.557], [6.534, 1.057, 6.064], [5.37, 5.598, 6.077], [3.92, 9.79, 10.31], [3.995, 5.624, 10.032], [8.616, 8.802, 11.653], [10.174, 2.796, 12.565], [9.181, 1.003, 5.706], [1.27, 0.757, 8.936], [7.892, 10.025, 12.428], [7.737, 2.159, 11.813], [0.269, 9.429, 5.84], [5.67, 9.144, 5.872], [8.011, 7.376, 12.14], [3.245, 7.69, 8.642], [2.613, 5.385, 7.68], [6.592, 5.42, 10.758], [7.86, 4.992, 8.242], [8.038, 2.604, 7.422], [3.463, 6.299, 11.482], [3.978, 0.631, 5.84], [2.709, 4.539, 6.296], [9.14, 6.148, 10.199], [2.769, 8.674, 9.83], [3.137, 3.019, 6.593], [5.168, 0.045, 8.138], [8.206, 8.943, 8.464], [1.498, 9.678, 9.54], [0.126, 0.5, 6.223], [1.202, 4.577, 5.704], [2.591, 0.856, 8.009], [10.458, 0.556, 13.828], [9.595, 8.329, 7.886], [6.825, 8.054, 6.147], [3.829, 0.135, 15.86], [2.78, 1.459, 6.508], [4.314, 1.815, 10.208], [8.992, 4.563, 5.902], [7.933, 5.955, 11.34], [10.44, 6.802, 5.912], [5.788, 0.802, 13.218], [10.389, 5.257, 6.385], [0.511, 9.602, 13.326], [3.793, 6.082, 8.521], [10.171, 8.982, 12.078], [9.361, 3.597, 10.084], [6.908, 0.734, 12.027], [3.939, 5.173, 5.408], [8.042, 10.459, 7.899], [7.034, 8.044, 7.776], [0.086, 0.824, 7.835], [4.993, 6.322, 7.478], [9.786, 8.22, 6.27], [7.77, 4.099, 6.892], [8.339, 8.95, 10.058], [9.235, 4.966, 9.111], [4.965, 0.423, 9.697], [6.305, 4.276, 6.234], [5.329, 0.082, 6.515], [8.946, 3.268, 11.658], [7.97, 1.132, 6.787], [10.423, 5.112, 8.019], [0.58, 8.584, 14.583], [9.981, 9.03, 17.718], [9.625, 3.69, 19.993], [5.662, 7.175, 23.56], [9.706, 7.098, 19.939], [4.779, 1.781, 17.72], [7.039, 0.47, 19.294], [9.405, 1.686, 17.902], [3.147, 6.735, 14.425], [8.425, 1.924, 21.798], [1.705, 8.921, 23.187], [4.291, 0.172, 22.087], [7.331, 8.594, 18.38], [9.539, 3.674, 22.087], [5.419, 5.354, 19.384], [5.703, 5.418, 21.604], [0.306, 5.316, 17.321], [5.484, 5.438, 14.768], [4.753, 7.326, 19.934], [8.104, 7.17, 23.613], [2.853, 0.171, 23.611], [3.176, 5.422, 21.799], [5.289, 8.065, 14.878], [0.412, 7.174, 23.559], [1.398, 3.657, 18.98], [5.662, 3.671, 23.562], [0.455, 8.92, 21.602], [2.853, 3.671, 23.614], [1.704, 5.421, 23.186], [8.104, 0.171, 23.611], [6.957, 8.92, 23.188], [6.112, 2.611, 15.403], [1.705, 1.919, 23.187], [4.49, 3.633, 20.066], [0.453, 5.422, 21.6], [9.921, 0.067, 19.913], [0.438, 8.741, 19.5], [7.13, 10.262, 16.297], [3.176, 1.923, 21.798], [8.427, 8.921, 21.798], [8.424, 5.422, 21.797], [6.658, 7.823, 16.551], [6.128, 6.222, 17.563], [4.644, 8.962, 17.845], [0.339, 2.839, 15.231], [8.104, 3.673, 23.614], [5.703, 1.913, 21.605], [3.199, 7.429, 18.319], [0.452, 1.913, 21.603], [1.323, 3.46, 16.884], [4.468, 0.282, 19.857], [6.956, 1.92, 23.189], [5.809, 9.191, 19.503], [3.351, 0.339, 17.905], [0.3, 5.348, 19.407], [0.166, 2.011, 19.383], [8.462, 10.427, 17.913], [4.29, 3.673, 22.091], [5.757, 2.127, 19.413], [2.853, 7.171, 23.612], [5.704, 8.919, 21.604], [2.248, 9.417, 18.954], [9.541, 0.172, 22.085], [6.956, 5.421, 23.189], [3.176, 8.922, 21.797], [0.413, 3.673, 23.556], [4.291, 7.173, 22.088], [5.663, 0.173, 23.56], [0.412, 0.172, 23.559], [3.813, 5.504, 18.218], [5.7, 0.765, 15.29], [6.468, 3.794, 18.55], [9.541, 7.172, 22.085], [6.946, 4.013, 13.806], [3.032, 3.774, 16.137], [2.126, 7.831, 16.728], [2.05, 2.176, 13.314], [1.59, 3.8, 10.692], [1.652, 6.934, 19.465], [2.86, 8.775, 14.918], [1.691, 1.494, 17.843], [2.6, 4.444, 14.087], [8.32, 7.32, 15.822], [5.526, 3.61, 10.524], [2.632, 7.668, 11.099], [5.14, 4.187, 16.563], [2.818, 1.03, 11.728], [2.497, 5.164, 12.038], [10.392, 7.363, 16.276]]}, "structure_after_r2SCAN": {"cell_angstrom": [10.5, 10.5, 29.0], "elements": "O O O O Si O O Si O O O Si O O Si O O Si O O O O O O O O O O Si O Si O Si O O Si O Si O O O O Si O Si O O Si O O Si Si Si O O Si O O O O O Si Si O Si Si O Si Si Si O O O O O O O O O O O Hf Hf O Hf Hf O O O O O O O O O O O O O Hf O Hf O Hf O O O Hf O O O O Hf O O O O O Hf O Hf O Hf Hf Hf Hf Hf Hf Hf Hf O O O Hf Hf O O Hf O O O Hf O Hf Ag O O O Ag O Dy O Ag O Ag O Dy Dy O Dy", "tags": "1011110101001111001100110100100110001000100101010101011100000001010010011121111122212121112221212222221212111222111122121121111121221222222211121111111111111111", "positions_angstrom": [[1.339, 1.622, 10.264], [8.316, 8.392, 5.564], [4.643, 6.814, 12.308], [1.969, 9.942, 12.696], [0.463, 2.17, 13.733], [8.574, 4.753, 12.379], [6.318, 6.711, 5.386], [4.726, 7.027, 13.926], [1.421, 1.264, 5.639], [6.292, 0.446, 10.484], [6.534, 1.057, 6.064], [5.37, 5.598, 6.077], [3.868, 9.861, 10.278], [3.999, 5.63, 10.027], [8.419, 8.915, 11.635], [10.16, 2.761, 12.442], [9.181, 1.003, 5.706], [1.27, 0.757, 8.936], [7.582, 10.045, 12.452], [7.638, 2.217, 11.883], [0.269, 9.429, 5.84], [5.67, 9.144, 5.872], [8.042, 7.426, 12.166], [3.28, 7.699, 8.637], [2.613, 5.385, 7.68], [6.598, 5.407, 10.947], [7.86, 4.992, 8.242], [8.038, 2.604, 7.422], [3.36, 6.362, 11.397], [3.978, 0.631, 5.84], [2.709, 4.539, 6.296], [9.11, 6.164, 10.185], [2.737, 8.723, 9.772], [3.137, 3.019, 6.593], [5.168, 0.045, 8.138], [8.206, 8.943, 8.464], [1.449, 9.646, 9.416], [0.126, 0.5, 6.223], [1.202, 4.577, 5.704], [2.591, 0.856, 8.009], [10.427, 0.628, 13.844], [9.595, 8.329, 7.886], [6.825, 8.054, 6.147], [3.37, 0.335, 15.529], [2.78, 1.459, 6.508], [4.28, 1.91, 10.044], [8.992, 4.563, 5.902], [8.004, 5.979, 11.414], [10.44, 6.802, 5.912], [5.397, 0.989, 12.984], [10.389, 5.257, 6.385], [0.394, 9.756, 13.086], [3.793, 6.082, 8.521], [9.964, 9.329, 11.844], [9.269, 3.606, 10.086], [6.71, 0.837, 12.006], [3.939, 5.173, 5.408], [8.042, 10.459, 7.899], [7.034, 8.044, 7.776], [0.086, 0.824, 7.835], [4.993, 6.322, 7.478], [9.786, 8.22, 6.27], [7.77, 4.099, 6.892], [8.126, 8.938, 10.048], [9.235, 4.966, 9.111], [4.918, 0.481, 9.645], [6.305, 4.276, 6.234], [5.329, 0.082, 6.515], [8.872, 3.301, 11.678], [7.97, 1.132, 6.787], [10.423, 5.112, 8.019], [0.433, 8.571, 14.177], [9.668, 9.307, 17.353], [9.211, 3.972, 19.608], [5.258, 7.452, 23.181], [9.297, 7.384, 19.56], [4.647, 1.767, 17.223], [6.685, 0.728, 18.994], [9.034, 1.96, 17.553], [3.217, 6.789, 14.44], [8.02, 2.2, 21.419], [1.3, 9.197, 22.808], [3.887, 0.449, 21.708], [6.983, 8.882, 18.021], [9.134, 3.95, 21.708], [5.067, 5.612, 19.035], [5.299, 5.695, 21.225], [0.053, 5.594, 16.976], [5.84, 6.13, 14.712], [4.363, 7.586, 19.589], [7.7, 7.446, 23.234], [2.448, 0.448, 23.232], [2.771, 5.699, 21.42], [5.061, 8.556, 14.512], [0.007, 7.45, 23.18], [1.045, 3.972, 18.733], [5.258, 3.948, 23.183], [0.05, 9.196, 21.223], [2.448, 3.948, 23.236], [1.3, 5.698, 22.808], [7.699, 0.448, 23.232], [6.552, 9.197, 22.809], [5.71, 2.98, 14.927], [1.3, 2.196, 22.808], [4.12, 3.871, 19.669], [0.048, 5.699, 21.222], [9.528, 0.336, 19.542], [0.064, 9.007, 19.136], [6.807, 10.621, 16.009], [2.771, 2.2, 21.419], [8.022, 9.198, 21.419], [8.02, 5.699, 21.418], [6.368, 8.029, 16.191], [5.954, 6.485, 17.392], [4.293, 9.18, 17.487], [0.229, 3.017, 15.082], [7.699, 3.95, 23.235], [5.298, 2.19, 21.226], [2.83, 7.683, 18.021], [0.048, 2.189, 21.224], [1.194, 3.776, 16.66], [4.077, 0.569, 19.468], [6.551, 2.196, 22.81], [5.455, 9.459, 19.122], [2.968, 0.545, 17.543], [-0.12, 5.628, 19.04], [-0.217, 2.296, 19.021], [8.132, 10.689, 17.597], [3.885, 3.949, 21.712], [5.382, 2.346, 19.028], [2.448, 7.448, 23.233], [5.299, 9.196, 21.225], [1.889, 9.672, 18.617], [9.137, 0.449, 21.706], [6.551, 5.698, 22.81], [2.771, 9.198, 21.418], [0.008, 3.95, 23.178], [3.886, 7.45, 21.709], [5.258, 0.449, 23.181], [0.007, 0.448, 23.18], [3.519, 5.811, 17.805], [5.278, 1.133, 15.228], [6.075, 3.993, 18.14], [9.137, 7.449, 21.706], [6.073, 4.226, 13.043], [2.961, 3.903, 15.988], [1.786, 8.116, 16.428], [2.017, 2.228, 13.292], [1.584, 3.724, 10.722], [1.259, 7.198, 19.135], [2.672, 8.882, 14.64], [1.398, 1.817, 17.614], [2.654, 4.482, 13.926], [8.063, 7.738, 15.485], [5.536, 3.648, 10.296], [2.537, 7.719, 11.032], [5.032, 4.629, 16.174], [3.016, 1.147, 11.807], [2.371, 5.253, 11.948], [10.114, 7.606, 15.935]]}, "notes_on_the_results": {"known_limit": "Where our DFT code holds a lanthanide's 4f shell in the core, it uses pslibrary's PAW files with an added f projector. That projector was set by agreement with VASP, so a repeat in VASP isn't wholly independent. "}, "run_times": ["melt and quench of 2 cells with the learned potential PET-MAD, 64 runs (160 atoms): 2,062 to 4,887 s each on 4 vCPUs (AMD EPYC, Intel Xeon).", "r²SCAN relaxation in our DFT code, 120 runs (160 atoms): 135 to 909 s each on 16 vCPUs (AMD EPYC, Intel Xeon).", "HSE06 single point in our DFT code, 3 runs (160 atoms): 547 to 818 s each on 16 vCPUs (AMD EPYC)."]}